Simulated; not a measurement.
{"formula": "Ag2CuPSe4", "space_group": "I-4", "property": "band gap", "method": {"name": "HSE06, without phonons or spin–orbit coupling, but for the values that name the coupling", "program": "dft", "known_error": "In our tests on 80 compounds of Cu or Ag, HSE06 missed the measured gap by 0.35 eV on average, and was usually too narrow."}, "values": {"band_gap_eV": 1.28, "gap_type": "direct", "valence_top_at": "Γ", "conduction_bottom_at": "Γ", "least_direct_gap_eV": 1.28, "band_gap_with_spin_orbit_eV": 1.23}, "structure": {"cell": {"a": 5.94, "c": 10.573}, "sites": [["Ag", "2a", 0, 0, 0], ["Ag", "2c", 0, 0.5, 0.25], ["Cu", "2b", 0, 0, 0.5], ["P", "2d", 0, 0.5, 0.75], ["Se", "8g", 0.202, 0.2647, 0.6273]], "relaxed_in": "r²SCAN", "starting_structure": "a calculated one from the Alexandria database"}, "ground_state": {"method": "r²SCAN", "program": "dft", "energy_above_hull_meV_per_atom": 10, "band_gap_eV": 0.63, "magnetic_order": "none"}, "notes_on_the_results": {"notes": ["The gap with spin–orbit coupling is HSE06's, less the 0.05 eV that the coupling takes from the gap in r²SCAN on this structure."]}, "run_times": {"this_property": ["HSE06 single point with band energies (8 atoms, 75 k-points, bands at 2 k-points): 66 s on 16 vCPUs (Intel Xeon).", "r²SCAN+SOC single point with band energies (8 atoms, 75 k-points, with a search for the band edges): 2.5 min on 16 vCPUs (Intel Xeon).", "Together these used 58 vCPU-minutes.", "Of these, the runs added for a study of the band edges with spin–orbit coupling used 40 vCPU-minutes."]}}